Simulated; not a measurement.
{"formula": "Ba2AgSi3", "space_group": "Fddd", "property": "surface energy and work function", "of": {"face": "(0 1 0)", "termination": "half a plane of Ba, with AgSi2 at 1.21 Å beneath it as cut"}, "method": {"name": "r²SCAN on a slab", "program": "dft", "known_error": "In our r²SCAN tests, work functions were 0.2 eV too low on average and up to 0.7 (37 faces of 16 crystals), and five elements' mean surface energies within 21% of measurement; compounds' are untested."}, "notes": ["The surface stress is rough: in our test on one face of a metal, it went from 0.8 to 1.9 N/m with the mesh and the thickness.", "The cut leaves half of one plane on each side, and a face that ends in a whole plane can have very different values.", "The cut breaks 21.0 Ba–Si (3.39 to 3.61 Å), 9.3 Ba–Ba (4.31 Å), 7.0 Ba–Ag (3.51 to 3.52 Å), 2.3 Ag–Si (2.59 Å) and 2.3 Si–Si (2.38 Å) bonds per nm², for the two new faces together.", "The slab is bare and stoichiometric. A learned potential (PET-OMat) chose its cut and starting positions, from which r²SCAN relaxed it. A reconstruction may have been missed, and no other thickness was tried.", "The remaining notes are on the crystal's structure and ground state.", "In an intermetallic compound, boride, carbide or silicide of a transition metal, the gap in r²SCAN can be too wide as well as too narrow."], "caution": "Some of these results are doubtful; see the notes after them.", "values": {"surface_energy_J_per_m2": 0.97, "work_function_eV": 2.15, "tensile_surface_stress_averaged_over_directions_N_per_m": -0.1, "outer_atoms_move_out_from_slab_middle_A": {"Ba": -0.04}}, "structure": {"origin_choice": 2, "cell": {"a": 8.615, "b": 14.934, "c": 19.893}, "sites": [["Ba", "16g", 0.125, 0.125, 0.0006], ["Ba", "16g", 0.125, 0.125, 0.5004], ["Ag", "16f", 0.125, 0.292, 0.125], ["Si", "16f", 0.125, 0.4653, 0.125], ["Si", "32h", 0.114, 0.2953, 0.878]], "relaxed_in": "r²SCAN", "starting_structure": "a measured one from the Crystallography Open Database", "slab": {"atoms": 48, "thickness_A": 14.9, "surface_cell": {"a": 8.61, "b": 10.84, "gamma": 66.6}}}, "ground_state": {"method": "r²SCAN", "program": "dft", "energy_above_hull_meV_per_atom": 0, "magnetic_order": "none"}, "notes_on_the_results": {"notes": ["Those differ slightly, which adds to the error of any difference between the runs, and can by itself fail a check.", "Another cut of this face gives 0.88 J/m².", "The remaining notes are on the crystal's structure and ground state.", "Learned potentials relaxed some other structures of this formula and put them higher, and DFT didn't calculate them, so one may still be lower."]}, "run_times": {"this_property": ["The learned potential PET-OMat, first guess at the structure, which DFT may not use (24 atoms): 10 s on 4 vCPUs (AMD EPYC).", "The learned potential PET-OMat, screening and relaxations of candidate slabs, 4 runs: from 42 s (at most 128 atoms, 1 face) to 5.5 min (at most 128 atoms, 14 faces) on 16 vCPUs (AMD EPYC), summing to 11 min.", "r²SCAN relaxation in a fixed cell, 4 runs (48 atoms, cell with vacuum, 6 steps): from 69 s to 1.7 min (both of those: 25 k-points) on 16 vCPUs (AMD EPYC), summing to 5.4 min.", "r²SCAN single point, 7 runs: from 29 s (24 atoms, 7×7×7 k-mesh) to 1.8 min (48 atoms, 49 k-points, cell with vacuum) on 16 vCPUs (AMD EPYC), summing to 8.3 min.", "r²SCAN single point with band energies (48 atoms, 35 k-points, bands at 14 k-points, cell with vacuum): 84 s on 16 vCPUs (AMD EPYC).", "r²SCAN single point (48 atoms, 49 k-points, cell with vacuum): 3.1 min on 16 vCPUs (AMD EPYC).", "Together these used 7.7 vCPU-hours.", "These runs were for 4 cuts of its faces together."]}}